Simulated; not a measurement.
{"formula": "Nb7Rh", "space_group": "R-3m", "property": "optical response and colour of a metal", "method": {"name": "r²SCAN", "program": "dft", "known_error": "In our tests on 21 metals, its reflectance near 633 nm missed the measured one by 4 percentage points in the median, but by 19 to 28 in copper, TiN and AuAl₂, and in an earlier test by 38 in VN."}, "notes": ["The spectrum is that of independent particles, without local fields or spin–orbit coupling. The free electrons' damping isn't calculated, but taken as 0.1 eV. The transitions between bands are smeared by 0.1 eV, and their lifetimes, which would smooth peaks and dips, are left out.", "A reflectance is a flat surface's at normal incidence, and the colour is that of its mirror reflection in daylight. They and ε are means over polarisations. The film is free-standing and has that mean ε, and the sunlight is AM1.5G. The sphere is far smaller than the wavelength, and a value for a range is a mean over photon energy.", "The lowest plasmon is taken as the first energy at which ε₁ rises through zero with an ε₂ under 2, or under 5 if that zero is sharp. The strongest peak of energy loss can lie far higher. Over 8 eV ε₁ often grazes zero, so the plasmon can be many eV wide, and another zero could have counted. Its energy hasn't been tested against measurement."], "structure": {"cell": {"a": 9.272, "c": 11.206}, "sites": [["Nb", "6c", 0, 0, 0.1263], ["Nb", "18h", 0.1637, 0.8363, 0.458], ["Nb", "18h", 0.1664, 0.8336, 0.958], ["Rh", "6c", 0, 0, 0.3676]], "relaxed_in": "r²SCAN", "starting_structure": "a calculated one from the Alexandria database"}, "values": {"unscreened_plasma_energy_of_free_electrons_eV": 5.84, "polarisation_of_plasmon_and_onset": "none, as they are those of the mean ε", "lowest_plasmon_eV": 10.78, "interband_onset_eV": null, "reflectance_percent": {"450 nm": 59, "550 nm": 65, "633 nm": 68, "650 nm": 68}, "permittivity_at_633_nm": {"ε1": -12, "ε2": 30}, "interband_ε2": {"0.5 eV": 105, "0.75 eV": 72, "1 eV": 61, "1.25 eV": 43, "1.5 eV": 35, "2 eV": 28, "3 eV": 18, "5 eV": 15}, "plasmonic_quality_−ε1/ε2_at_633_nm": 0.39, "colour_CIELAB": {"L*": 84, "a*": 0, "b*": 5, "C*": 5}, "sunlight_absorbed_by_an_opaque_piece_percent": 30, "daylight_through_a_10_nm_film_percent": 16, "width_of_hyperbolic_range_eV": 0.0, "absorption_of_a_small_sphere_in_water_um2_per_um3": {"400 to 700 nm": 12, "700 to 1350 nm": 3.1}, "mean_interband_ε2_from_800_to_2500_nm": 60}, "ground_state": {"method": "r²SCAN", "program": "dft", "energy_above_hull_meV_per_atom": 14, "magnetic_order": "none"}, "notes_on_the_results": {"notes": ["The free electrons' plasma energy is 5.84 eV (5.9 across c and 5.8 along c). With the transitions between bands, the lowest plasmon lies at 10.78 eV, where the mean ε₁ rises through zero and ε₂, with the free electrons' part, is 1.5.", "The mean ε₂ of the transitions between bands is already over 1 at 0.3 eV, the lowest energy that is looked at, so no onset is given. A clear window, in which it stays under 1 just above the plasmon, is looked for only where the plasmon lies under 5 eV.", "The absorption of a small sphere of it in water has no strong, clear peak between 0.5 and 5 eV, but rises to 32 μm² per μm³ by 5 eV. The sphere's plasmon needs ε₁ near −3.5 and a small ε₂."]}, "run_times": {"this_property": ["r²SCAN single point with independent-particle optics (16 atoms, 256 k-points, 274 bands, k·p interpolation between the k-points): 3.9 min on 4 vCPUs (AMD EPYC)."]}}